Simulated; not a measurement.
{"material": "rutile TiO₂ with 4 P for Ti and 1 Ti vacancy in 16 formula units, in the lowest arrangement found, stress-free", "wanted": "its energy against competing phases", "series": ["rutile TiO₂ with 4 M for Ti and 1 Ti vacancy in 16 formula units, in the lowest arrangement found, stress-free: M changes", "rutile TiO₂ with n times 4 P for Ti and 1 Ti vacancy, in the lowest arrangement found, stress-free: the share changes"], "method": "Plane-wave PAW DFT in VASP 6.6.1 (a patched build, r10 and r13), at 0 K and without spin, in a neutral periodic cell, Ti₁₁P₄O₃₂. It has a cutoff of 600 eV, mostly the GW potentials, a correction for Pulay stress, and 8 k-points, moved a quarter of a step off Γ. The learned potential PET-MAD relaxed all 234 distinct arrangements of the added and missing atoms. It then searched for distortions from 222 shaken starts, and PBEsol relaxed its lowest minimum. The arrangements had two searches, of which the second and longer favoured symmetric ones, and replaced the first only if PBEsol put it 3 meV per formula unit lower. As the cell repeats, its added P atoms form endless sheets of sites under 4.7 Å apart. Each functional relaxed the atoms and the lattice itself, and went on downhill wherever a vibration at Γ was unstable, alone or with a strain, whose stiffness was taken from the learned potential. So only distortions with this cell's period were tried. Each other phase has its own search and relaxations, in a cell and on a k-mesh of its own. The α-PbO₂-type cell had no test of its vibrations in DFT. PBEsol had put another form of the anatase cell, with 2.1% less volume, within 19 meV per formula unit of its own, so r²SCAN+rVV10 and the LDA then relaxed it too. Since the functionals then had different forms of the anatase cell, r²SCAN+rVV10, PBEsol and the LDA each relaxed another functional's form too. That gave no minimum of this phase over 0.5 meV per formula unit below the one that each functional already had, which may be such a form itself. Each functional's values are for the lowest minimum of this phase that it reached, to within 0.5 meV per formula unit, and any force constants that it takes from PBEsol are for PBEsol's own relaxation of that form or of its start. HSE06's energies are for the r²SCAN+rVV10 structures, as PBEsol's on a fine k-mesh plus the hybrid's change from it on a coarse one.", "definitions": "A formula unit is that of the undoped host, TiO₂, with its share of any added or missing atoms. Energies have no zero-point or thermal part, and no surfaces. A cell's framework is the bonds of the cations on Ti's sites, up to 1.3 times each one's mean length. The cell counts as its phase while it keeps most of the ideal framework's bonds, gains few others, and keeps roughly its shape, so it may be tilted, distorted, or rebuilt around a dopant. Coordinations are Hoppe's effective ones.", "known_errors": ["Against measurements, where the first method is judged by marks that were set beforehand.", "The enthalpy from undoped rutile to anatase, brookite and α-PbO₂-type TiO₂, in r²SCAN+rVV10, PBEsol, the LDA and HSE06: 3 changes are off by 169%, 287%, 240% and 305% of their mean size (mark 50%); the sign is right in 0, 0, 0 and 0 of 3 (mark 100%). That misses.", "Every method here puts undoped anatase, brookite and α-PbO₂-type TiO₂ below rutile, though all three are measured to lie above it.", "In four cases, finer k-meshes moved these energies by up to 1.5 meV per formula unit (6% of that difference), and HSE06's by up to 4 meV (1% of that one).", "A doped cell is one arrangement, and not an average over them. So the arrangement, and the cell's shape, can decide the sign of a change, and of a trend with the share.", "The learned potential slightly favours polar forms. Of the first 135 cells that were searched again from another seed, two ended lower, by 1 and 4 meV per formula unit. "], "doubts": ["Some of these results are doubtful; see the notes after them."], "the anatase phase's energy over the rutile one's, in meV per formula unit": {"r²SCAN+rVV10": 24.5, "PBEsol": -16.9, "LDA": 17.1, "HSE06": -48.0, "methods_agree_on_the_sign": "no"}, "the α-PbO₂-type phase's energy over the rutile one's, in meV per formula unit": {"r²SCAN+rVV10": -78.3, "PBEsol": -54.0, "LDA": -77.2, "HSE06": -43.9, "methods_agree_on_the_sign": "yes"}, "changes": {"from": "rutile TiO₂, stress-free", "the anatase phase's energy over the rutile one's, in meV per formula unit": {"r²SCAN+rVV10": 28.8, "PBEsol": 45.9, "LDA": 51.7, "HSE06": 43.3, "methods_agree_on_the_sign": "yes"}, "the α-PbO₂-type phase's energy over the rutile one's, in meV per formula unit": {"r²SCAN+rVV10": -51.7, "PBEsol": -31.6, "LDA": -48.7, "HSE06": -37.7, "methods_agree_on_the_sign": "yes"}}, "each_phase_in_r²SCAN+rVV10": {"rutile": {"space_group": "P1", "a_b_c_A": [4.68, 4.908, 2.886], "volume_per_formula_unit_A3": 32.95, "mean_bond_A_and_coordination": {"Ti": [1.917, 5.1], "P": [1.542, 4.0]}, "framework's_bonds": {"ideal": 90, "lost": 11, "new": 0}, "largest_shift_from_an_ideal_site_A": 0.93, "HSE06_gap_eV": 3.92}, "anatase": {"space_group": "P1", "a_b_c_A": [3.746, 3.995, 9.599], "volume_per_formula_unit_A3": 35.91, "mean_bond_A_and_coordination": {"Ti": [1.905, 5.0], "P": [1.535, 3.9]}, "framework's_bonds": {"ideal": 90, "lost": 11, "new": 0}, "largest_shift_from_an_ideal_site_A": 1.25, "HSE06_gap_eV": 4.1}, "α-PbO₂-type": {"space_group": "P1", "a_b_c_A": [4.874, 5.681, 4.557], "volume_per_formula_unit_A3": 31.53, "mean_bond_A_and_coordination": {"Ti": [1.915, 5.0], "P": [1.539, 4.0]}, "framework's_bonds": {"ideal": 90, "lost": 16, "new": 7}, "largest_shift_from_an_ideal_site_A": 1.07, "HSE06_gap_eV": 4.37}}, "notes_on_the_results": {"doubts": ["The anatase cell ends in another form in the LDA than in r²SCAN+rVV10 and PBEsol, so their values are for different structures, in which some distances differ by about 0.9 Å or more, even at one volume.", "The α-PbO₂-type cell is partly rebuilt, since its framework has 7 bonds that the ideal phase lacks."]}, "run_times": ["a search with the learned potential PET-MAD, 3 runs (47 atoms): 501 to 1,307 s each on 16 vCPUs (AMD EPYC, Intel Xeon).", "a search with the learned potential PET-MAD, 3 runs (47 atoms): 784 to 1,402 s each on 32 vCPUs (AMD EPYC).", "PBEsol relaxation in VASP, 13 runs (47 atoms): 167 to 873 s each on 32 vCPUs (AMD EPYC, Intel Xeon).", "PBEsol forces on displaced atoms in VASP, 45 runs (47 atoms): 1,013 to 3,745 s each on 32 vCPUs (AMD EPYC, Intel Xeon).", "r²SCAN+rVV10 relaxation in VASP, 11 runs (47 atoms): 717 to 2,291 s each on 32 vCPUs (AMD EPYC, Intel Xeon).", "PBEsol permittivity and Born charges by perturbation theory in VASP, 4 runs (47 atoms): 1,313 to 3,719 s each on 32 vCPUs (AMD EPYC, Intel Xeon).", "r²SCAN+rVV10 forces on displaced atoms in VASP, 27 runs (47 atoms): 790 to 1,944 s each on 32 vCPUs (AMD EPYC, Intel Xeon).", "LDA relaxation in VASP, 7 runs (47 atoms): 222 to 1,224 s each on 32 vCPUs (AMD EPYC, Intel Xeon).", "LDA forces on displaced atoms in VASP, 22 runs (47 atoms): 216 to 1,702 s each on 32 vCPUs (AMD EPYC, Intel Xeon).", "r²SCAN+rVV10 relaxation under constant forces in VASP, 2 runs (47 atoms): 2,456 to 2,904 s each on 32 vCPUs (AMD EPYC).", "r²SCAN+rVV10 levels on a fine mesh in VASP (47 atoms): 1,286 s on 32 vCPUs (AMD EPYC).", "PBEsol relaxation under constant forces in VASP, 2 runs (47 atoms): 517 to 1,176 s each on 32 vCPUs (AMD EPYC, Intel Xeon).", "PBEsol levels on a fine mesh in VASP, 4 runs (47 atoms): 623 to 1,017 s each on 32 vCPUs (AMD EPYC, Intel Xeon).", "LDA permittivity and Born charges by perturbation theory in VASP (47 atoms): 2,602 s on 32 vCPUs (Intel Xeon).", "LDA relaxation under constant forces in VASP, 2 runs (47 atoms): 436 to 1,004 s each on 32 vCPUs (AMD EPYC).", "LDA levels on a fine mesh in VASP (47 atoms): 715 s on 32 vCPUs (AMD EPYC).", "HSE06 single point in VASP, 3 runs (47 atoms): 935 to 1,545 s each on 32 vCPUs (AMD EPYC, Intel Xeon).", "dielectric-dependent hybrid single point in VASP (47 atoms): 1,497 s on 32 vCPUs (AMD EPYC)."]}